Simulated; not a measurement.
{"formula": "Na2PdH4", "space_group": "I4/mmm", "property": "elastic stiffness", "method": {"name": "r²SCAN, from the stresses under strains of about 1% with the atoms relaxed, at 0 K", "program": "dft", "known_error": "In our tests of r²SCAN on semiconductors and insulators without moments, the bulk modulus was typically 6% from the measured one (167 crystals), and the shear modulus 4%, mostly too high (57)."}, "notes": ["The constants are the independent ones, in Voigt's notation, with x along a and y in the plane of a and b.", "The first three moduli are a polycrystal's, as Hill's means of Reuss's and Voigt's bounds, and they give the sound speeds and the Debye temperature. The hydrostatic bulk modulus is a single crystal's, in the limit of zero pressure. The minimum conductivity is Cahill's estimate of what vibrations alone would carry in the same solid fully disordered, at high temperature, and isn't the crystal's.", "An elastically stable crystal can still have unstable vibrations.", "The remaining notes are on the crystal's structure and ground state.", "The gap in r²SCAN is typically 20 to 30% too narrow, by our tests."], "values": {"bulk_modulus_GPa": 23.8, "shear_modulus_GPa": 12.7, "young_modulus_GPa": 32.3, "poisson_ratio": 0.27, "elastically_stable": true, "elastic_constants_GPa": {"C11": 53.8, "C12": 8.4, "C13": 10.1, "C33": 49.8, "C44": 8.3, "C66": 10.0}, "density_g_per_cm3": 2.87, "hydrostatic_bulk_modulus_GPa": 23.8, "bulk_modulus_bounds_GPa": [23.8, 23.8], "shear_modulus_bounds_GPa": [11.5, 13.9], "universal_anisotropy_index": 1.1, "bulk_over_shear_modulus": 1.88, "young_moduli_along_x_y_z_GPa": [51.0, 51.0, 46.5], "linear_compressibilities_along_x_y_z_per_TPa": [13.7, 13.7, 14.5], "longitudinal_sound_speed_km_per_s": 3.77, "transverse_sound_speed_km_per_s": 2.1, "mean_sound_speed_km_per_s": 2.34, "debye_temperature_K": 297, "minimum_lattice_thermal_conductivity_W_per_m_K": 0.81}, "structure": {"cell": {"a": 5.274, "c": 6.511}, "sites": [["Na", "4d", 0, 0.5, 0.25], ["Pd", "2a", 0, 0, 0], ["H", "8h", 0.22, 0.22, 0]], "relaxed_in": "r²SCAN", "starting_structure": "a calculated one from the Materials Project"}, "ground_state": {"method": "r²SCAN", "program": "dft", "energy_above_hull_meV_per_atom": 0, "magnetic_order": "none"}, "run_times": {"this_property": ["r²SCAN relaxation in a fixed cell for the elastic constants, 4 runs (7 atoms, 192 k-points, 3 steps): 7 to 12 s each on 4 vCPUs (AMD EPYC), summing to 37 s."]}}